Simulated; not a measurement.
{"formula": "Pd2ZrSn", "space_group": "P6_3/mmc", "property": "plasma frequency and Fermi velocity", "method": {"name": "r²SCAN", "program": "The DFT code and BoltzTraP2 26.3.1", "known_error": "In our tests on 28 metals, its plasma frequencies missed the measured ones by 13% in the median and were mostly too high, most of all in the magnets Fe and FeSn, at 1.7 and 2.6 times the measured."}, "notes": ["BoltzTraP2 interpolated the bands from 135 irreducible k-points. The sums over the Fermi surface are at 300 K, without spin–orbit coupling. The plasma frequency is Drude's, unscreened. All electrons are taken to have one mean free path λ, which isn't calculated. Correlations that make electrons heavier are left out."], "caution": "The crystal's structure or ground state is in some doubt; see the notes after the results.", "structure": {"cell": {"a": 4.48, "c": 8.543}, "sites": [["Pd", "4f", "1/3", "2/3", 0.589], ["Zr", "2c", "1/3", "2/3", 0.25], ["Sn", "2a", 0, 0, 0]], "relaxed_in": "r²SCAN", "starting_structure": "a calculated one from the Alexandria database"}, "values": {"plasma_frequency_eV": 3.82, "rms_fermi_velocity_1e5_m_per_s": 3.89, "resistivity_times_mean_free_path_1e-16_ohm_m2": 15.2, "lowest_plasma_frequency_eV": 2.67, "highest_plasma_frequency_eV": 4.29, "resistivity_times_mean_free_path_along_best_axis_1e-16_ohm_m2": 13.3, "resistivity_times_mean_free_path_along_worst_axis_1e-16_ohm_m2": 21.5}, "ground_state": {"method": "r²SCAN", "program": "dft", "energy_above_hull_meV_per_atom": 73, "magnetic_order": "none"}, "notes_on_the_results": {"notes": ["The plasma frequency is 4.29 eV in the ab plane and 2.67 along c, with a root mean square of 3.82. On their own k-mesh, these sums have 0.68 states per eV and atom at the Fermi level.", "The resistivity times λ is 13.3 × 10⁻¹⁶ Ω m² in the ab plane and 21.5 along c, with a harmonic mean of 15.2.", "The remaining notes are on the crystal's structure and ground state.", "Another structure of this formula, one from the Materials Project in space group Fm-3m, lies 25 meV per atom below the crystal."]}, "run_times": {"this_property": ["r²SCAN single point with band energies, 2 runs (8 atoms, 405 k-points): 26 s (bands at 64 k-points) and 38 s (bands at 135 k-points) on 4 vCPUs (Intel Xeon).", "r²SCAN single point with band energies (8 atoms, 405 k-points, bands at 320 k-points): 19 s on 16 vCPUs (Intel Xeon).", "BoltzTraP2, band interpolation and Boltzmann transport, 2 runs (8 atoms, 6 bands): 4 s (64 irreducible k-points) and 5 s (135 irreducible k-points) on 4 vCPUs (AMD EPYC).", "Together these used 9.9 vCPU-minutes."]}}